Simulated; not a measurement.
{"formula": "Ba6Au2In", "space_group": "Immm", "property": "relaxed structure and formation energy", "method": {"name": "r²SCAN", "program": "dft", "known_error": "On alloys and other crystals with few anions or none in our tests, it missed measured formation enthalpies by 0.05 eV per atom and volumes by 1.5% on average. Its competing phases and elements may have used any of our builds. Put on one zero, their energies agreed within 0.13 meV per atom in nine of ten, but about one magnetic run in fifty ended in another state."}, "notes": ["A learned potential took the relaxation's first steps, and DFT finished it. No distortion of lower symmetry was looked for, except any that an order of spins or orbitals brings, so the crystal may be unstable against one.", "The values with spin–orbit coupling rest on a further run, with no atom moved and the spins started along c. All the others leave it out.", "The hull is built from a list of measured and predicted phases of these elements, in the same method. Most of those were relaxed by a learned potential and then loosely by DFT, which in a few left the potential's cell as it was.", "In our tests the cohesive energies of 22 transition metals missed by 0.4 eV per atom on average, and a compound carries its elements' errors in proportion.", "The states at the Fermi level are averaged over about 0.1 eV.", "A label such as Ba1 counts that element's sites, in the structure's order.", "The formation energy is relative to bcc Ba, fcc Au and tetragonal In.", "Our list of phases has no other structure of this formula, so none was compared.", "r²SCAN can give a metal moments that are too large, or that the real one lacks, and can choose the wrong order."], "values": {"formation_energy_eV_per_atom": -0.509, "energy_above_hull_meV_per_atom": 15, "cohesive_energy_eV_per_atom": 2.89, "band_gap_eV": 0.0, "states_at_fermi_level_per_eV_per_atom": 0.74, "unenhanced_sommerfeld_coefficient_mJ_per_K2_per_mol_of_atoms": 1.75, "density_g_per_cm3": 5.76, "volume_Å3_per_atom": 42.68, "magnetic_order": "ferromagnetic", "kind_of_order_is_decided_in_this_method": true, "net_moment_μB_per_formula_unit": 0.31, "formation_energy_with_spin_orbit_eV_per_atom": -0.51, "band_gap_with_spin_orbit_eV": 0.0, "states_at_fermi_level_with_spin_orbit_per_eV_per_atom": 0.79, "dimensions_of_bonding": 3, "is_polar": false, "nearest_neighbours_Å": {"Au–Au": 2.95, "Ba–Au": 3.31, "Ba–In": 3.61}, "neighbours": {"Ba1": "2 Au at 3.34 and 4.05 Å, 2 In at 3.61 and 3.78 Å and 9 Ba at 4.21 to 4.34 Å", "Ba2": "3 Au (1 at 3.31 and 2 at 3.48 Å), 8 Ba at 3.85 to 4.42 Å and 1 In at 3.93 Å", "Ba3": "3 Au (2 at 3.44 and 1 at 3.55 Å), 1 In at 3.68 Å and 7 Ba at 4.03 to 4.42 Å", "Au1": "8 Ba (2 at 3.34, 4 at 3.48 and 2 at 3.55 Å)", "Au2": "1 Au at 2.95 Å and 8 Ba (2 at 3.31, 4 at 3.44 and 2 at 4.05 Å)", "In1": "8 Ba (4 at 3.78 and 4 at 3.93 Å)", "In2": "8 Ba (4 at 3.61 and 4 at 3.68 Å)"}, "shortest_distances_of_other_pairs_Å": {"Au–In": 3.79}, "lowest_mixture_of_other_formulas": [{"formula": "Ba28In11", "space_group": "Imm2", "share_of_atoms": 0.394, "formation_energy_eV_per_atom": -0.395, "structure_is_by_analogy": true}, {"formula": "Ba2Au", "space_group": "Fd-3m", "share_of_atoms": 0.303, "formation_energy_eV_per_atom": -0.562, "structure_is_from": "Alexandria"}, {"formula": "Ba3Au2", "space_group": "R-3", "share_of_atoms": 0.303, "formation_energy_eV_per_atom": -0.657, "structure_is_from": "the Materials Project"}], "energy_above_that_mixture_meV_per_atom": 15}, "structure": {"cell": {"a": 10.892, "b": 11.716, "c": 12.04}, "sites": [["Ba", "8l", 0, 0.3168, 0.2416], ["Ba", "8m", 0.1858, 0, 0.1597], ["Ba", "8n", 0.283, 0.3278, 0], ["Au", "4g", 0, 0.1767, 0], ["Au", "4i", 0, 0, 0.3773], ["In", "2b", 0, 0.5, 0.5], ["In", "2d", 0.5, 0, 0.5]], "relaxed_in": "r²SCAN", "before_relaxation": {"source": "a calculated one from the Alexandria database", "space_group": "Immm", "cell": {"a": 10.933, "b": 11.708, "c": 12.118}, "sites": [["Ba", "8l", 0, 0.3127, 0.2449], ["Ba", "8m", 0.1904, 0, 0.1633], ["Ba", "8n", 0.2797, 0.3259, 0], ["Au", "4g", 0, 0.1753, 0], ["Au", "4i", 0, 0, 0.3778], ["In", "2b", 0, 0.5, 0.5], ["In", "2d", 0.5, 0, 0.5]]}}, "notes_on_the_results": {"notes": ["The relaxed crystal is itself among the listed phases, one from Alexandria."]}, "run_times": {"relaxation_and_ground_state": ["The learned potential PET-MAD, first guess at the structure, which DFT may not use (18 atoms): 15 s on 4 vCPUs (AMD EPYC).", "r²SCAN single point, 2 runs (18 atoms): 19 s (45 k-points, light settings) and 96 s (16 k-points, spin-polarised) on 4 vCPUs (AMD EPYC).", "r²SCAN single point, 5 runs (spin-polarised, light settings): from 31 s (18 atoms, 72 k-points) to 2.9 min (36 atoms, 32 k-points) on 16 vCPUs, summing to 6.5 min.", "r²SCAN relaxation, 4 runs (18 atoms): from 22 s (72 k-points, 5 steps) to 2.5 min (72 k-points, spin-polarised, 7 steps) on 16 vCPUs, summing to 4.4 min.", "r²SCAN single point with band energies (18 atoms, 5×5×5 k-mesh, bands at 70 k-points, spin-polarised): 2.5 min on 16 vCPUs (Intel Xeon).", "r²SCAN single point with density of states (18 atoms, 3×3×3 k-mesh, 6×6×6 k-mesh for the density of states, spin-polarised): 37 s on 16 vCPUs (AMD EPYC).", "r²SCAN+SOC single point with density of states (18 atoms, 3×3×3 k-mesh, 6×6×6 k-mesh for the density of states): 2.1 min on 16 vCPUs (AMD EPYC).", "Together these used 4.4 vCPU-hours."]}}